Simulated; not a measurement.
{"formula": "Ca3LaIn2", "space_group": "Pmc2_1", "property": "optical response and colour of a metal", "method": {"name": "r²SCAN", "program": "dft", "known_error": "In our tests on 21 metals, its reflectance near 633 nm missed the measured one by 4 percentage points in the median, but by 19 to 28 in copper, TiN and AuAl₂, and in an earlier test by 38 in VN."}, "notes": ["The spectrum is that of independent particles, without local fields or spin–orbit coupling. The free electrons' damping isn't calculated, but taken as 0.1 eV. The transitions between bands are smeared by 0.1 eV, and their lifetimes, which would smooth peaks and dips, are left out.", "A reflectance is a flat surface's at normal incidence, and the colour is that of its mirror reflection in daylight. They and ε are means over polarisations. The film is free-standing and has that mean ε, and the sunlight is AM1.5G. The sphere is far smaller than the wavelength, and a value for a range is a mean over photon energy.", "r²SCAN misplaces the f levels of La, so the transitions from or to them are unreliable.", "The lowest plasmon is taken as the first energy at which ε₁ rises through zero with an ε₂ under 2, or under 5 if that zero is sharp. The strongest peak of energy loss can lie far higher. Over 8 eV ε₁ often grazes zero, so the plasmon can be many eV wide, and another zero could have counted. Its energy hasn't been tested against measurement."], "structure": {"cell": {"a": 5.327, "b": 9.932, "c": 7.421}, "sites": [["Ca", "2a", 0, 0.0579, 0], ["Ca", "2a", 0, 0.31, 0.3577], ["Ca", "2b", 0.5, 0.1766, 0.7007], ["La", "2b", 0.5, 0.4501, 0.058], ["In", "2a", 0, 0.3646, 0.7994], ["In", "2b", 0.5, 0.1434, 0.2564]], "relaxed_in": "r²SCAN", "starting_structure": "a calculated one from the Alexandria database"}, "values": {"unscreened_plasma_energy_of_free_electrons_eV": 1.76, "least_unscreened_plasma_energy_over_polarisations_eV": 1.62, "polarisation_of_plasmon_and_onset": "along c", "lowest_plasmon_eV": 10.92, "interband_onset_eV": null, "reflectance_percent": {"450 nm": 48, "550 nm": 54, "633 nm": 58, "650 nm": 58}, "permittivity_at_633_nm": {"ε1": -5.7, "ε2": 15}, "interband_ε2": {"0.5 eV": 45, "0.75 eV": 34, "1 eV": 35, "1.25 eV": 29, "1.5 eV": 23, "2 eV": 15, "3 eV": 7.2, "5 eV": 4.3}, "plasmonic_quality_−ε1/ε2_at_633_nm": 0.37, "colour_CIELAB": {"L*": 79, "a*": 0, "b*": 6, "C*": 6}, "sunlight_absorbed_by_an_opaque_piece_percent": 44, "daylight_through_a_10_nm_film_percent": 34, "width_of_hyperbolic_range_eV": 0.0, "absorption_of_a_small_sphere_in_water_um2_per_um3": {"400 to 700 nm": 27, "700 to 1350 nm": 5.8}, "mean_interband_ε2_from_800_to_2500_nm": 32}, "ground_state": {"method": "r²SCAN", "program": "dft", "energy_above_hull_meV_per_atom": 39, "magnetic_order": "none"}, "notes_on_the_results": {"notes": ["The free electrons' plasma energy is 1.76 eV (1.8 along a, 1.6 along b and 1.9 along c). The plasmon is given for light polarised along c, where the crystal conducts best. That polarisation's ε₁ first rises through zero at 0.24 eV, but with an ε₂ of 72 that is too damped to count as a plasmon. The lowest zero that is sharp, or has little loss, is the plasmon at 10.92 eV.", "For light polarised along c, the ε₂ of the transitions between bands is already over 1 at 0.3 eV, the lowest energy that is looked at, so no onset is given. A clear window, in which it stays under 1 just above the plasmon, is looked for only where the plasmon lies under 5 eV.", "At 633 nm, depending on the polarisation, it reflects 52% along a, 60% along b and 62% along c, a contrast of 10 points.", "The absorption of a small sphere of it in water has no strong, clear peak between 0.5 and 5 eV, but rises to 85 μm² per μm³ by 5 eV. The sphere's plasmon needs ε₁ near −3.5 and a small ε₂.", "From 1.47 eV to 1.83 eV, ε₁ is negative for one polarisation and positive for another, and that is the widest of several such stretches. But to count as hyperbolic it has to be larger in size than ε₂ in both, and no such range is 0.05 eV wide. Within that stretch it comes nearest at 1.64 eV, where ε is 1.1 + 16i along a, −7.6 + 20i along b and −5.2 + 26i along c."]}, "run_times": {"this_property": ["r²SCAN single point with independent-particle optics (12 atoms, 144 k-points, 72-point k-mesh for the optics, 227 bands, k·p interpolation between the k-points): 3.6 min on 4 vCPUs (AMD EPYC)."]}}